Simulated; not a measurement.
{"formula": "Sn4As2P", "space_group": "I-42m", "property": "plasma frequency and Fermi velocity", "method": {"name": "r²SCAN+rVV10", "program": "The DFT code and BoltzTraP2 26.3.1", "known_error": "In our tests on 28 metals, its plasma frequencies missed the measured ones by 13% in the median and were mostly too high, most of all in the magnets Fe and FeSn, at 1.7 and 2.6 times the measured."}, "notes": ["BoltzTraP2 interpolated the bands from 657 irreducible k-points. The sums over the Fermi surface are at 300 K, without spin–orbit coupling. The plasma frequency is Drude's, unscreened. All electrons are taken to have one mean free path λ, which isn't calculated. Correlations that make electrons heavier are left out."], "structure": {"cell": {"a": 5.801, "c": 11.469}, "sites": [["Sn", "8i", 0.2114, 0.2114, 0.4013], ["As", "4d", 0, 0.5, 0.25], ["P", "2a", 0, 0, 0]], "relaxed_in": "r²SCAN+rVV10", "starting_structure": "a calculated one from the Alexandria database"}, "values": {"plasma_frequency_eV": 3.38, "rms_fermi_velocity_1e5_m_per_s": 4.7, "resistivity_times_mean_free_path_1e-16_ohm_m2": 23.0, "lowest_plasma_frequency_eV": 3.24, "highest_plasma_frequency_eV": 3.65, "resistivity_times_mean_free_path_along_best_axis_1e-16_ohm_m2": 22.4, "resistivity_times_mean_free_path_along_worst_axis_1e-16_ohm_m2": 23.4}, "ground_state": {"method": "r²SCAN+rVV10", "program": "dft", "energy_above_hull_meV_per_atom": 90, "magnetic_order": "none"}, "notes_on_the_results": {"notes": ["The plasma frequency is 3.24 eV in the ab plane and 3.65 along c, with a root mean square of 3.38. On their own k-mesh, these sums have 0.55 states per eV and atom at the Fermi level.", "The resistivity times λ is 23.4 × 10⁻¹⁶ Ω m² in the ab plane and 22.4 along c, with a harmonic mean of 23.0."]}, "run_times": {"this_property": ["r²SCAN+rVV10 single point with band energies (7 atoms, 245 k-points, bands at 46 k-points): 19 s on 4 vCPUs (Intel Xeon).", "r²SCAN+rVV10 single point with band energies, 6 runs (7 atoms, 245 k-points): from 10 s (bands at 105 k-points) to 28 s (bands at 657 k-points) on 16 vCPUs, summing to 1.9 min.", "BoltzTraP2, band interpolation and Boltzmann transport, 4 runs (7 atoms, 4 bands): from 5 s (46 irreducible k-points) to 9 s (657 irreducible k-points) on 4 vCPUs (AMD EPYC), summing to 26 s.", "Together these used 33 vCPU-minutes."]}}